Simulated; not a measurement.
{"formula": "NdVO4", "space_group": "I4_1/amd", "property": "relaxed structure and ground state", "method": {"name": "B3LYP", "program": "our DFT code", "in_general": "The crystal is relaxed with density functional theory in our DFT code, a plane-wave PAW code, using B3LYP, a hybrid functional that was fitted to molecules, with a fifth of exact exchange, with spin. DFT starts from a learned potential's guess (PET-MAD or PET-OMat) where that lies near the starting structure, and from the starting structure too where the guess goes far. A few collinear magnetic orders are tried wherever a moment survives, and the relaxation keeps the starting symmetry unless such an order lowers it. All this is at 0 K, for perfectly ordered crystals, without zero-point energy, spin–orbit coupling, a Hubbard U or long-range dispersion forces. Here r²SCAN relaxes each crystal first and searches its magnetic orders. B3LYP then relaxes it again on a coarser k-mesh, and its energy is corrected to the usual mesh by the change that r²SCAN shows between the two. In HSE06, where we tested it, that leaves an error of about 2 meV per atom in an insulator, and up to 20 in a metal. Where both functionals give a crystal no moments and a gap of over 0.15 eV, and r²SCAN shows that the coarser mesh displaces its structure, that is corrected in the same way.", "caveats": ["Holding 4f in the core can leave false steps in formation energy against La and Lu, which keep it in the valence. We haven't measured them in B3LYP. A frozen 4f shell overstates the lanthanides' contraction. In our r²SCAN tests against measured cells, insulators' volumes were typically 2% too large with Pr or Nd and 1 to 2% too small with Dy to Tm, against 0.5% too large with Y, La or Lu.", "Our PAW files hold the 4f electrons of Nd in the core, as those of a trivalent ion, so its 4f moments and levels are left out unless a method treats that shell by name."]}, "notes": ["Nd is calculated as trivalent, with its 4f electrons held in the core, so their moment and levels are left out. Its PAW file is pslibrary's, regenerated by Quantum ESPRESSO 7.5's atomic code with an added f projector that was set by agreement with VASP.", "Holding 4f in the core can leave false steps in formation energy against La and Lu, which keep it in the valence. We haven't measured them in B3LYP. A frozen 4f shell overstates the lanthanides' contraction. In our r²SCAN tests against measured cells, insulators' volumes were typically 2% too large with Pr or Nd and 1 to 2% too small with Dy to Tm, against 0.5% too large with Y, La or Lu."], "structure": {"origin_choice": 2, "cell": {"a": 7.417, "c": 6.481}, "sites": [["Nd", "4a", 0, 0.75, 0.125], ["V", "4b", 0, 0.25, 0.375], ["O", "16h", 0, 0.0719, 0.2075]], "relaxed_in": "B3LYP", "starting_structure": "a measured one from the Crystallography Open Database", "before_relaxation": {"space_group": "I4_1/amd", "origin_choice": 2, "cell": {"a": 7.33, "c": 6.43}, "sites": [["Nd", "4a", 0, 0.75, 0.125], ["V", "4b", 0, 0.25, 0.375], ["O", "16h", 0, 0.06, 0.225]]}}, "values": {"volume_Å3_per_atom": 14.85, "density_g_per_cm3": 4.83, "band_gap_eV": 4.81, "least_direct_gap_eV": 4.81, "magnetic_order_without_4f_moments": "none"}, "measured": ["Measured at an unlisted temperature: a = 7.330 Å and c = 6.430 Å (Milligan and Vernon, Journal of Physical Chemistry 56, 145, 1952; COD 1527827). The relaxed volume is 3.2% larger. In the measured cell, the relaxed fractional coordinates put every atom within 0.15 Å of its measured place."], "notes_on_the_results": {"notes": ["Relaxed NdVO₄: space group I4_1/amd, 12 atoms in the primitive cell, 14.85 Å³ per atom, 4.83 g/cm³", "Neighbours: Nd has 8 O (4 at 2.45 and 4 at 2.53 Å) [distorted NdO₈ triangular dodecahedron]. V has 4 O at 1.71 Å [VO₄ tetrahedron, angles 101 to 114°]. O has 1 V at 1.71 Å and 2 Nd at 2.45 and 2.53 Å. The shortest Nd–V distance is 3.24 Å.", "DFT ends in this structure both from the starting structure and from a learned potential's guess.", "Formation energy: −3.314 eV per atom, from double hcp Nd (space group P6_3/mmc), bcc V (space group Im-3m) and O₂ molecules.", "Magnetism: no moments. Nd's 4f moment is left out, since its 4f electrons are held in the core.", "r²SCAN had relaxed the crystal to 14.54 Å³ per atom.", "Band gap (B3LYP): 4.81 eV, direct, at Γ. On this structure r²SCAN's gap is 3.38 eV, and direct."]}, "run_times": {"this_calculation": ["The learned potential PET-OMat, first guess at the structure, which DFT may not use (12 atoms): 9 s on 4 vCPUs (AMD EPYC).", "Our DFT code, r²SCAN single point, 5 runs (12 atoms): from 5 s (3×3×3 k-mesh) to 8 s (6×6×6 k-mesh) on 4 vCPUs (AMD EPYC), summing to 35 s.", "Our DFT code, r²SCAN relaxation, 2 runs (12 atoms, 6 steps): 8 s (45 k-points) and 8 s (32 k-points) on 4 vCPUs (AMD EPYC).", "Our DFT code, B3LYP relaxation (12 atoms, 3×3×3 k-mesh, 5 steps): 55 s on 16 vCPUs (AMD EPYC).", "Our DFT code, r²SCAN single point with band energies, 3 runs (12 atoms, 45 k-points): from 4 s (bands at 9 k-points) to 10 s (bands at 60 k-points) on 4 vCPUs (AMD EPYC), summing to 19 s.", "Our DFT code, B3LYP single point with band energies (12 atoms, 3×3×3 k-mesh, bands at 1 k-point): 11 s on 16 vCPUs (AMD EPYC).", "Together these used 23 vCPU-minutes."]}}